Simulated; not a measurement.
{"formula": "Pd6Zn2P", "space_group": "P-62m", "property": "plasma frequency and Fermi velocity", "method": {"name": "r²SCAN", "program": "The DFT code and BoltzTraP2 26.3.1", "known_error": "In our tests on 28 metals, its plasma frequencies missed the measured ones by 13% in the median and were mostly too high, most of all in the magnets Fe and FeSn, at 1.7 and 2.6 times the measured."}, "notes": ["BoltzTraP2 interpolated the bands from 154 irreducible k-points. The sums over the Fermi surface are at 300 K, without spin–orbit coupling. The plasma frequency is Drude's, unscreened. All electrons are taken to have one mean free path λ, which isn't calculated. Correlations that make electrons heavier are left out."], "structure": {"cell": {"a": 6.746, "c": 3.304}, "sites": [["Pd", "3f", 0.2488, 0, 0], ["Pd", "3g", 0.5973, 0, 0.5], ["Zn", "2c", "1/3", "2/3", 0], ["P", "1b", 0, 0, 0.5]], "relaxed_in": "r²SCAN", "starting_structure": "a calculated one from the Alexandria database"}, "values": {"plasma_frequency_eV": 4.34, "rms_fermi_velocity_1e5_m_per_s": 4.96, "resistivity_times_mean_free_path_1e-16_ohm_m2": 14.2, "lowest_plasma_frequency_eV": 4.05, "highest_plasma_frequency_eV": 4.87, "resistivity_times_mean_free_path_along_best_axis_1e-16_ohm_m2": 11.3, "resistivity_times_mean_free_path_along_worst_axis_1e-16_ohm_m2": 16.3}, "ground_state": {"method": "r²SCAN", "program": "dft", "energy_above_hull_meV_per_atom": 56, "magnetic_order": "none"}, "notes_on_the_results": {"notes": ["The plasma frequency is 4.05 eV in the ab plane and 4.87 along c, with a root mean square of 4.34. On their own k-mesh, these sums have 0.42 states per eV and atom at the Fermi level.", "The resistivity times λ is 16.3 × 10⁻¹⁶ Ω m² in the ab plane and 11.3 along c, with a harmonic mean of 14.2."]}, "run_times": {"this_property": ["r²SCAN single point with band energies, 2 runs (9 atoms, 432 k-points): 32 s (bands at 64 k-points) and 48 s (bands at 154 k-points) on 4 vCPUs (Intel Xeon).", "r²SCAN single point with band energies (9 atoms, 432 k-points, bands at 320 k-points): 32 s on 16 vCPUs (Intel Xeon).", "BoltzTraP2, band interpolation and Boltzmann transport, 2 runs (9 atoms): 8 s (5 bands, 64 irreducible k-points) and 8 s (6 bands, 154 irreducible k-points) on 4 vCPUs (AMD EPYC).", "Together these used 15 vCPU-minutes."]}}